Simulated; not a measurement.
{"formula": "HfAu2Zn", "space_group": "P6_3/mmc", "property": "optical response and colour of a metal", "method": {"name": "r²SCAN", "program": "dft", "known_error": "In our tests on 21 metals, its reflectance near 633 nm missed the measured one by 4 percentage points in the median, but by 19 to 28 in copper, TiN and AuAl₂, and in an earlier test by 38 in VN."}, "notes": ["The spectrum is that of independent particles, without local fields or spin–orbit coupling. The free electrons' damping isn't calculated, but taken as 0.1 eV. The transitions between bands are smeared by 0.1 eV, and their lifetimes, which would smooth peaks and dips, are left out.", "A reflectance is a flat surface's at normal incidence, and the colour is that of its mirror reflection in daylight. They and ε are means over polarisations. The film is free-standing and has that mean ε, and the sunlight is AM1.5G. The sphere is far smaller than the wavelength, and a value for a range is a mean over photon energy. The dip is the lowest clear local minimum from 390 to 750 nm, and its place is only rough.", "r²SCAN puts the filled d bands of Au too high, so any transitions from them begin too low, in a true metal by some tenths of an eV.", "The lowest plasmon is taken as the first energy at which ε₁ rises through zero with an ε₂ under 2, or under 5 if that zero is sharp. The strongest peak of energy loss can lie far higher. Over 8 eV ε₁ often grazes zero, so the plasmon can be many eV wide, and another zero could have counted. Its energy hasn't been tested against measurement."], "caution": "The crystal's structure or ground state is in some doubt; see the notes after the results.", "structure": {"cell": {"a": 4.426, "c": 8.506}, "sites": [["Hf", "2c", "1/3", "2/3", 0.25], ["Au", "4f", "1/3", "2/3", 0.5877], ["Zn", "2a", 0, 0, 0]], "relaxed_in": "r²SCAN", "starting_structure": "a calculated one from the Open Quantum Materials Database"}, "values": {"unscreened_plasma_energy_of_free_electrons_eV": 3.75, "least_unscreened_plasma_energy_over_polarisations_eV": 2.89, "polarisation_of_plasmon_and_onset": "across c", "lowest_plasmon_eV": 12.98, "interband_onset_eV": null, "reflectance_percent": {"450 nm": 48, "550 nm": 44, "633 nm": 41, "650 nm": 40}, "permittivity_at_633_nm": {"ε1": 8.6, "ε2": 13}, "dip_in_reflectance": {"wavelength_nm": 690, "reflectance_percent": 39}, "interband_ε2": {"0.5 eV": 15, "0.75 eV": 36, "1 eV": 31, "1.25 eV": 23, "1.5 eV": 15, "2 eV": 14, "3 eV": 18, "5 eV": 9.3}, "colour_CIELAB": {"L*": 72, "a*": 0, "b*": -4, "C*": 4}, "sunlight_absorbed_by_an_opaque_piece_percent": 49, "daylight_through_a_10_nm_film_percent": 28, "width_of_hyperbolic_range_eV": 0.0, "absorption_of_a_small_sphere_in_water_um2_per_um3": {"400 to 700 nm": 12, "700 to 1350 nm": 7.3}, "mean_interband_ε2_from_800_to_2500_nm": 25}, "ground_state": {"method": "r²SCAN", "program": "dft", "energy_above_hull_meV_per_atom": 30, "magnetic_order": "none"}, "notes_on_the_results": {"notes": ["The free electrons' plasma energy is 3.75 eV (4.1 across c and 2.9 along c). The plasmon is given for light polarised across c, where the crystal conducts best. That polarisation's ε₁ first rises through zero at 0.62 eV, but with an ε₂ of 29 that is too damped to count as a plasmon. The lowest zero that is sharp, or has little loss, is the plasmon at 12.98 eV.", "Up to 8 eV, the mean ε₂ of the transitions between bands has local peaks of 39 at 0.8 eV, 18 at 2.9 eV and 12 at 5.4 eV. For light polarised across c, the ε₂ of the transitions between bands is already over 1 at 0.3 eV, the lowest energy that is looked at, so no onset is given. A clear window, in which it stays under 1 just above the plasmon, is looked for only where the plasmon lies under 5 eV.", "At 633 nm, depending on the polarisation, it reflects 38% across c and 46% along c, a contrast of 8 points.", "Between 0.5 and 5 eV, a small sphere of it in water absorbs with its most prominent peak at 1.64 eV, where its cross-section for each volume is 13 μm² per μm³ and ε is 0.13 + 10i for the polarisation that absorbs most. By 5 eV that cross-section has risen further, to 42. The sphere's plasmon needs ε₁ near −3.5 and a small ε₂.", "From 3.60 eV to 4.50 eV, ε₁ is negative for one polarisation and positive for another, and that is the widest of several such stretches. But to count as hyperbolic it has to be larger in size than ε₂ in both, and no such range is 0.05 eV wide. Within that stretch it comes nearest at 3.83 eV, where ε is 2.0 + 7.3i across c and −2.5 + 9.2i along c.", "The remaining notes are on the crystal's structure and ground state.", "Another structure of this formula, one from the Materials Project in space group Fm-3m, lies 20 meV per atom below the crystal."]}, "run_times": {"this_property": ["r²SCAN single point with independent-particle optics (8 atoms, 500 k-points, 130 bands, k·p interpolation between the k-points): 95 s on 4 vCPUs (Intel Xeon)."]}}